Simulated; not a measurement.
{"formula": "La2Ni9Al", "space_group": "Cmmm", "property": "relaxed structure and formation energy", "method": {"name": "r²SCAN", "program": "dft", "known_error": "On magnetic metals in our tests, it missed measured formation enthalpies by 0.08 eV per atom and volumes by 2% on average. Its competing phases and elements may have used any of our builds. Put on one zero, their energies agreed within 0.13 meV per atom in nine of ten, but about one magnetic run in fifty ended in another state."}, "notes": ["A learned potential took the relaxation's first steps, and DFT finished it. No distortion of lower symmetry was looked for, except any that an order of spins or orbitals brings, so the crystal may be unstable against one.", "The hull is built from a list of measured and predicted phases of these elements, in the same method. Most of those were relaxed by a learned potential and then loosely by DFT, which in a few left the potential's cell as it was.", "In our tests the cohesive energies of 22 transition metals missed by 0.4 eV per atom on average, and a compound carries its elements' errors in proportion.", "The states at the Fermi level are averaged over about 0.1 eV.", "A label such as Ni1 counts that element's sites, in the structure's order.", "The formation energy is relative to double hcp La, ferromagnetic fcc Ni and fcc Al.", "Our list of phases has no other structure of this formula, so none was compared.", "The relaxed crystal is itself among the listed phases, one from the Materials Project."], "caution": "Some of these results are doubtful; see the notes after them.", "values": {"formation_energy_eV_per_atom": -0.323, "energy_above_hull_meV_per_atom": 4, "cohesive_energy_eV_per_atom": 4.77, "band_gap_eV": 0.0, "states_at_fermi_level_per_eV_per_atom": 0.7, "unenhanced_sommerfeld_coefficient_mJ_per_K2_per_mol_of_atoms": 1.64, "density_g_per_cm3": 8.07, "volume_Å3_per_atom": 14.29, "magnetic_order": "ferromagnetic", "kind_of_order_is_decided_in_this_method": true, "net_moment_μB_per_formula_unit": 1.59, "dimensions_of_bonding": 3, "is_polar": false, "nearest_neighbours_Å": {"Ni–Ni": 2.45, "Ni–Al": 2.47, "La–Ni": 2.83}, "neighbours": {"La": "16 Ni at 2.83 to 3.26 Å, 2 Al at 3.28 Å and 1 La at 3.76 Å", "Ni1": "8 Ni (4 at 2.46 and 4 at 2.48 Å) and 4 La at 3.14 Å [icosahedron]", "Ni2": "8 Ni (4 at 2.45, 2 at 2.48 and 2 at 2.51 Å) and 4 La at 3.11 Å [icosahedron]", "Ni3": "6 Ni (4 at 2.46 and 2 at 2.51 Å), 2 Al at 2.48 Å and 4 La at 3.26 Å [icosahedron]", "Ni4": "8 Ni (5 at 2.45 to 2.46 and 3 at 2.87 to 2.89 Å), 1 Al at 2.47 Å and 3 La (1 at 2.83 and 2 at 2.90 Å)", "Al": "8 Ni (4 at 2.47 and 4 at 2.48 Å) and 4 La at 3.28 Å [icosahedron]"}, "lowest_mixture_of_other_formulas": [{"formula": "LaNi5", "space_group": "P6/mmm", "share_of_atoms": 0.5, "formation_energy_eV_per_atom": -0.235, "structure_is_from": "the Materials Project"}, {"formula": "LaNi4Al", "space_group": "Cmmm", "share_of_atoms": 0.5, "formation_energy_eV_per_atom": -0.419, "structure_is_from": "the Materials Project"}], "energy_above_that_mixture_meV_per_atom": 4}, "measured": ["Measured on LaNi4.5Al0.5 (alloy, P6/mmm): formation enthalpy -191.8 kJ/mol (298.15 K, solution calorimetry in HCl).", "Measured on LaNi4.5Al0.5 (alloy, P6/mmm): formation enthalpy -0.3313 eV/atom (298.15 K, solution calorimetry in HCl)."], "structure": {"cell": {"a": 5.027, "b": 8.545, "c": 7.983}, "sites": [["La", "4k", 0, 0, 0.2355], ["Ni", "2b", 0.5, 0, 0], ["Ni", "4e", 0.25, 0.25, 0], ["Ni", "4f", 0.25, 0.25, 0.5], ["Ni", "8n", 0, 0.331, 0.2495], ["Al", "2c", 0.5, 0, 0.5]], "relaxed_in": "r²SCAN", "before_relaxation": {"source": "a calculated one from the Materials Project", "space_group": "Cmmm", "cell": {"a": 5.02, "b": 8.537, "c": 7.987}, "sites": [["La", "4k", 0, 0, 0.2352], ["Ni", "2b", 0.5, 0, 0], ["Ni", "4e", 0.25, 0.25, 0], ["Ni", "4f", 0.25, 0.25, 0.5], ["Ni", "8n", 0, 0.3308, 0.2497], ["Al", "2c", 0.5, 0, 0.5]]}}, "notes_on_the_results": {"notes": ["DFT often gives a metal weak moments that the real one lacks, so this one's may not be real."]}, "run_times": {"relaxation_and_ground_state": ["r²SCAN single point, 3 runs (12 atoms): from 16 s (288 k-points, light settings) to 39 s (480 k-points) on 4 vCPUs (AMD EPYC), summing to 72 s.", "r²SCAN single point, 11 runs (12 atoms, spin-polarised): from 12 s to 28 s (both of those: 288 k-points, light settings) on 16 vCPUs (AMD EPYC), summing to 3.1 min.", "r²SCAN relaxation, 2 runs (12 atoms, 5 steps): 22 s (480 k-points) and 27 s (256 k-points, spin-polarised) on 16 vCPUs (AMD EPYC).", "r²SCAN single point with band energies (12 atoms, 480 k-points, bands at 219 k-points, spin-polarised): 38 s on 16 vCPUs (AMD EPYC).", "Together these used 78 vCPU-minutes."]}}